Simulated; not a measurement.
{"material": "amorphous As₄₅Ge₂₀Se₃₅", "nominal_atomic_percent": {"As": 45.0, "Ge": 20.0, "Se": 35.0}, "how_its_cells_were_made": "A learned potential (a NEP) cooled 6 melts of about 100 atoms (starting temperature 1200 K) at 0.7 K/ps, under 0.3 GPa, and another, PET-MAD, annealed them. VASP, in r²SCAN+rVV10 without spin, then relaxed each glass's atoms and volume at 0 K. The melts were cooled under a load, which was chosen to bring six trial glasses near their measured densities. So fast a quench leaves more disorder than a real glass has, and the composition may really crystallise or unmix.", "cell": "Number 2 of 6. One cell's values scatter about the glass's.", "atoms_in_the_cell": {"As": 46, "Ge": 20, "Se": 36}, "structure": {"method": "A learned potential's quench, last relaxed in r²SCAN+rVV10 by our DFT code.", "cubic_cell_side_angstrom": 14.031, "positions_angstrom": {"As": [[9.98, 2.95, 9.71], [7.43, 11.25, 6.65], [4.3, 1.7, 9.6], [10.11, 10.69, 12.69], [10.84, 4.45, 12.83], [11.43, 8.35, 0.29], [8.33, 0.8, 1.63], [6.86, 3.96, 3.81], [4.25, 10.08, 2.09], [8.34, 2.99, 0.61], [11.29, 7.55, 10.32], [10.46, 4.05, 1.25], [4.16, 4.13, 10.23], [8.66, 3.38, 12.24], [6.25, 0.4, 4.39], [8.93, 5.33, 4.2], [8.51, 11.81, 11.14], [2.76, 12.47, 13.43], [11.14, 12.4, 0.16], [10.21, 5.7, 7.18], [10.87, 11.75, 3.89], [2.9, 11.7, 4.84], [3.39, 12.35, 1.78], [13.07, 10.99, 0.87], [8.22, 1.85, 3.9], [12.63, 13.52, 12.56], [8.22, 2.58, 6.86], [6.51, 4.78, 9.62], [4.97, 8.57, 6.99], [6.82, 4.97, 12.09], [0.91, 0.59, 1.84], [1.07, 12.73, 10.07], [10.58, 3.21, 7.3], [6.89, 4.78, 1.47], [5.98, 14.01, 1.91], [7.55, 2.55, 9.26], [9.88, 13.67, 5.22], [10.45, 0.52, 9.57], [7.87, 12.52, 4.45], [13.11, 2.21, 1.39], [9.09, 6.03, 1.83], [13.28, 9.43, 12.96], [4.67, 7.3, 9.07], [10.69, 9.31, 4.14], [3.04, 5.47, 8.42], [1.93, 10.6, 2.8]], "Ge": [[10.28, 8.72, 6.57], [13.26, 6.91, 1.14], [9.0, 0.3, 7.48], [1.43, 6.67, 10.48], [4.12, 6.83, 5.46], [1.63, 6.4, 13.15], [3.48, 9.22, 10.13], [2.65, 12.12, 8.29], [12.61, 6.37, 7.5], [3.6, 0.81, 13.25], [1.97, 1.13, 10.32], [13.46, 14.02, 3.71], [7.55, 7.34, 4.53], [8.06, 7.11, 12.33], [0.65, 0.75, 7.32], [0.71, 5.67, 4.33], [0.4, 12.94, 0.12], [3.85, 4.55, 2.13], [6.2, 9.58, 12.53], [10.52, 6.85, 12.6]], "Se": [[1.67, 3.86, 3.21], [3.64, 5.29, 13.87], [13.46, 13.03, 8.37], [13.07, 5.84, 9.96], [12.68, 6.43, 3.41], [1.98, 7.62, 4.75], [7.14, 8.24, 0.2], [7.23, 7.68, 6.85], [0.58, 2.49, 8.96], [6.97, 13.17, 8.0], [6.77, 11.87, 12.84], [11.52, 1.03, 2.8], [13.18, 11.83, 4.6], [5.04, 10.63, 4.32], [2.0, 10.44, 6.69], [1.34, 7.99, 0.95], [4.31, 4.69, 6.41], [5.37, 1.03, 11.64], [12.74, 8.68, 7.13], [9.03, 0.08, 11.49], [9.6, 10.85, 7.62], [11.98, 10.5, 11.21], [4.64, 1.91, 1.16], [5.42, 7.05, 3.44], [0.05, 4.82, 6.47], [7.4, 8.74, 10.65], [2.96, 0.12, 7.03], [9.48, 6.19, 9.42], [4.54, 11.3, 9.5], [1.12, 9.06, 9.96], [3.88, 9.08, 12.49], [13.61, 1.63, 5.45], [12.29, 1.75, 13.16], [13.75, 5.04, 13.8], [8.39, 9.23, 3.36], [1.73, 2.06, 12.51]]}}, "density": {"method": "The volume that VASP's r²SCAN+rVV10 gave after the learned potential's quench.", "known_error": "It was about 4% under the measured density in 32 chalcogenide glasses and films.", "g_per_cm3": 4.65}, "thermal_conductivity": {"method": "Calculated by the harmonic theory of Allen and Feldman, in r²SCAN+rVV10 without spin, by our plane-wave PAW DFT code. That relaxed the cell's atoms again at its volume, to 0.003 eV/Å, and found its force constants by perturbation theory, at 300 eV and Γ. They were interpolated to 4×4×4 wavevectors, with the long-ranged forces of the Born charges. A mode's diffusivity sums its couplings to the others by the heat flux, and we gave that sum's delta function a Gaussian's standard deviation of 0.44 meV, which is four spacings of the lower half of the modes. The modes have Bose–Einstein statistics, and the structure is frozen at every temperature. Anharmonicity, the long free paths of sound waves, any electrons' heat and a film's interfaces are left out.", "known_error": "It usually reads low, and it failed its check on changes. For about 35 chalcogenide glasses and films at room temperature, it gave a median of about 0.75 of the measured value, and 0.6 to 1.15 for eight in ten. Most bulk selenides read about 0.7, as did Ge₂Sb₂Te₅, the best-measured film, while one laboratory's films and two Te-rich glasses mostly read high. It followed the changes among bulk Ge–Ga–Se glasses, but among like tellurides it did worse than assuming none. Other temperatures are unchecked, and many such glasses soften or crystallise below 600 K.", "at_300_k_w_per_m_k": 0.17, "along_x_y_and_z_at_300_k_w_per_m_k": [0.149, 0.182, 0.179], "by_temperature_w_per_m_k": {"100 K": 0.151, "150 K": 0.162, "200 K": 0.166, "250 K": 0.169, "300 K": 0.17, "400 K": 0.171, "500 K": 0.172, "600 K": 0.172}}, "dielectric_response": {"method": "Perturbation theory in r²SCAN+rVV10 by our DFT code, on one shifted k-point, with the ions' part from the harmonic modes at Γ. One soft mode can dominate that part in a cell.", "known_error": "These weren't checked against measurements, and defect levels in a quenched cell's gap can inflate them. In 99 chalcogenide cells the electronic constant was a median 6% above that of a method in VASP, and the static one 9%. In this cell, the program warned that the k-points may be too few for this response.", "electronic_dielectric_constant": 10.9, "static_dielectric_constant": 13.9, "mean_born_charges_e": {"As": 0.31, "Ge": 2.13, "Se": -1.58}}, "run_times": ["r²SCAN+rVV10 relaxation, perturbation theory with a field and Allen–Feldman sums in our DFT code (102 atoms): 1,161 s on 16 vCPUs (AMD EPYC)."]}